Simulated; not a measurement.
{"formula": "CsLa2AgSe4", "space_group": "Cmcm", "property": "relaxed structure and formation energy", "method": {"name": "r²SCAN+rVV10", "program": "dft"}, "notes": ["A learned potential took the relaxation's first steps, and DFT finished it. No distortion of lower symmetry was looked for, except any that an order of spins or orbitals brings, so the crystal may be unstable against one.", "The hull is built from a list of measured and predicted phases of these elements, in the same method. Most of those were relaxed by a learned potential and then loosely by DFT, which in a few left the potential's cell as it was.", "In our tests the cohesive energies of 22 transition metals missed by 0.4 eV per atom on average, and a compound carries its elements' errors in proportion.", "A label such as Se1 counts that element's sites, in the structure's order.", "The formation energy is relative to bcc Cs, fcc Ag, double hcp La and trigonal Se.", "Our list of phases has no other structure of this formula, so none was compared.", "r²SCAN+rVV10 puts Cu's and Ag's filled d levels too high, so such a compound's gap is typically 0.6 to 1.1 eV too narrow, and can close."], "values": {"formation_energy_eV_per_atom": -1.826, "energy_above_hull_meV_per_atom": 0, "cohesive_energy_eV_per_atom": 4.73, "band_gap_eV": 1.67, "gap_is_direct": false, "least_direct_gap_eV": 1.72, "density_g_per_cm3": 5.57, "volume_Å3_per_atom": 31.11, "magnetic_order": "none", "dimensions_of_bonding": 3, "is_polar": false, "nearest_neighbours_Å": {"Ag–Se": 2.63, "La–Se": 2.99, "Cs–Se": 3.47}, "neighbours": {"Cs": "8 Se (2 at 3.47, 4 at 3.63 and 2 at 4.14 Å) and 3 Ag (2 at 4.01 and 1 at 4.12 Å) [1 more Se at 4.78 Å]", "Ag": "4 Se (2 at 2.63 and 2 at 2.64 Å) and 4 La at 3.61 Å [AgSe₄ tetrahedron, angles 108 to 114°]", "La": "6 Se (3 at 2.99, 1 at 3.00 and 2 at 3.11 Å) and 2 Ag at 3.61 Å [LaSe₆ octahedron, angles 81 to 95°]", "Se1": "4 La at 3.11 Å and 2 Cs at 4.14 Å", "Se2": "2 Ag at 2.63 Å (114° apart), 2 La at 2.99 Å and 2 Cs at 3.47 Å", "Se3": "1 Ag at 2.64 Å, 3 La (2 at 2.99 and 1 at 3.00 Å) and 2 Cs at 3.63 Å"}, "lowest_mixture_of_other_formulas": [{"formula": "CsLa2Ag3Se5", "space_group": "Cmcm", "share_of_atoms": 0.458, "formation_energy_eV_per_atom": -1.379, "structure_is_by_analogy": true}, {"formula": "CsLaSe2", "space_group": "R-3m", "share_of_atoms": 0.333, "formation_energy_eV_per_atom": -2.095, "structure_is_by_analogy": true}, {"formula": "La2Se3", "space_group": "Pnma", "share_of_atoms": 0.208, "formation_energy_eV_per_atom": -2.356, "structure_is_by_analogy": true}], "energy_above_that_mixture_meV_per_atom": -4}, "structure": {"cell": {"a": 4.409, "b": 14.926, "c": 15.13}, "sites": [["Cs", "4c", 0, 0.1133, 0.25], ["Ag", "4c", 0, 0.8375, 0.25], ["La", "8f", 0, 0.3674, 0.0633], ["Se", "4a", 0, 0, 0], ["Se", "4c", 0, 0.4338, 0.25], ["Se", "8f", 0, 0.2612, 0.6048]], "relaxed_in": "r²SCAN+rVV10", "before_relaxation": {"source": "a calculated one, made by putting other elements into a structure from the Materials Project or the Crystallography Open Database and relaxing it with the learned potential PET-OMat", "space_group": "Cmcm", "cell": {"a": 4.452, "b": 15.193, "c": 15.272}, "sites": [["Cs", "4c", 0, 0.1134, 0.25], ["Ag", "4c", 0, 0.8372, 0.25], ["La", "8f", 0, 0.3681, 0.0631], ["Se", "4a", 0, 0, 0], ["Se", "4c", 0, 0.4322, 0.25], ["Se", "8f", 0, 0.2578, 0.6026]]}}, "notes_on_the_results": {"notes": ["Through its 4 Se, Ag shares edges with 4 La, and corners with 2 Ag (Ag–Se–Ag 114°) and 2 La. Through its 6 Se, La shares edges with 2 Ag and 5 La, and corners with 1 Ag and 3 La (La–Se–La 141 to 180°). That count leaves out Cs.", "The relaxed crystal is itself among the listed phases, one from OQMD.", "No moments survive from a start with parallel spins.", "The band gap is indirect, from Γ to the zone-boundary point k = (0, 1, 0). The least direct gap lies at a point near k = (0, 1, 0.33). Here k is in the reciprocal axes of the conventional cell."], "on_the_method": {"known_error": "On compounds with a large volume per atom in our tests, it missed measured formation enthalpies by 0.06 eV per atom and volumes by 1.7% on average. Its competing phases and elements may have used any of our builds. Put on one zero, their energies agreed within 0.13 meV per atom in nine of ten, but about one magnetic run in fifty ended in another state."}}, "run_times": {"relaxation_and_ground_state": ["The learned potential PET-MAD, first guess at the structure, which DFT may not use (16 atoms): 9 s on 4 vCPUs (AMD EPYC).", "r²SCAN+rVV10 single point (16 atoms, 24 k-points, spin-polarised): 56 s on 4 vCPUs (Intel Xeon).", "r²SCAN+rVV10 single point (16 atoms, 80 k-points): 5 s on 16 vCPUs (AMD EPYC).", "r²SCAN+rVV10 relaxation (16 atoms, 24 k-points, 6 steps): 7 s on 16 vCPUs (AMD EPYC).", "r²SCAN+rVV10 single point with band energies, 2 runs (16 atoms, 24 k-points): 14 s (bands at 24 k-points) and 17 s (bands at 60 k-points) on 16 vCPUs (Intel Xeon).", "Together these used 16 vCPU-minutes."]}}